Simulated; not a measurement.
{"formula": "Ni3Al", "space_group": "P6_3/mmc", "property": "magnetocrystalline anisotropy and orbital moments", "method": {"name": "r²SCAN with spin–orbit coupling, in the projected form, by second variation, summed by tetrahedra, without the spins' canting", "program": "dft", "known_error": "On 20 ferromagnetic metals in our tests, given their measured structures and orders, it had the measured easy direction for 16 and the anisotropy constant within a factor of two for 10, but another order can reverse its sign. r²SCAN has no unique form for spins that can tilt. On 60 random magnets with small cells, in the DFT code but with smearing, older PAW data and coarser k-meshes, the spin–orbit part in its multicollinear form, which we trust less, differed from the projected form's by a median of 21%, and had the other sign for 6."}, "notes": ["The anisotropy is for 0 K, and includes the dipolar energy. We haven't tested the orbital moments against measurements."], "caution": "The crystal's structure or ground state is in some doubt; see the notes after the results.", "values": {"anisotropy_constant_MJ_per_m3": 0.25, "anisotropy_energy_meV_per_magnetic_atom": 0.022, "easy_axis": "[120]", "hard_axis": "c", "direction_is_clear_of_the_k_point_error": true, "orbital_moments_μB": {"spins along [120]": {"Ni": 0.022}, "spins along a": {"Ni": 0.022}}}, "structure": {"cell": {"a": 5.023, "c": 4.026}, "sites": [["Ni", "6h", 0.8356, 0.6712, 0.25], ["Al", "2c", "1/3", "2/3", 0.25]], "relaxed_in": "r²SCAN", "starting_structure": "a calculated one from the Alexandria database"}, "ground_state": {"method": "r²SCAN", "program": "dft", "energy_above_hull_meV_per_atom": 19, "magnetic_order": "antiferromagnetic", "kind_of_order_is_decided_in_this_method": false}, "notes_on_the_results": {"notes": ["In the calculated order, spins are parallel out to 2.47 Å, and opposed in 2/3 of the Ni–Ni pairs at 2.55 Å and in none at 3.50 Å. The real crystal's pattern can be another.", "Spin–orbit coupling is added to the collinear state by second variation. In r²SCAN the spin moments within atomic spheres are Ni ±0.39 and ±0.34 μB.", "The easiest direction is [120]. Spins along a cost 0.0225 meV per magnetic atom more, and along c, the hardest, 0.0550. The barrier between the first two is K = 0.245 MJ/m³, to within about 0.015 from the k-points and how they are summed. The order has less symmetry than the crystal, and this is for the domain whose spins are reversed by the shortest step along [110] and kept by that along a.", "In meV per magnetic atom, the energy along a less that along [120] is made of +0.0224 from spin–orbit coupling in second variation with smearing, +0.0023 from removing the smearing and −0.0022 from the dipolar fields between the atoms (without a sample's shape). Half the change in each element's spin–orbit energy is Ni +0.0221, Al +0.0003. That splits what two elements cause together equally between them, and would add up to the first part if second order were exact.", "Orbital moments are means over a site's atoms, projected on orthogonalised (Löwdin) atomic orbitals, in second variation, and positive where parallel to the atom's spin.", "The dipolar part is summed over the spin density of the run without spin–orbit coupling. It leaves out each atom's field on itself, taking an atom to be all the points that lie nearest to it.", "In its projected form, r²SCAN sees the spin density only along the direction that is being tested, so a tilt of the spins away from that direction has no exchange field. Symmetry lets the spins cant when they lie along some of these directions. The projected form leaves out the energy of that canting, which can exceed the whole anisotropy, and reverse its sign.", "The finest k-mesh has 2,048 points. The directions' energies are summed on it by tetrahedra, which have no smearing but converge more slowly with the k-mesh. The density, the spin and orbital moments and the elements' shares have a Gaussian smearing of 0.1 eV. The PAW data and the cutoff, of 528 eV, are the defaults of the DFT code.", "The remaining notes are on the crystal's structure and ground state.", "The crystal lies 19 meV per atom above another structure of this formula, one from the Materials Project in space group Pm-3m.", "The magnetic order is undecided, since the lowest states are too close to rank with confidence. DFT often gives a metal weak moments that the real one lacks, so this one's may not be real.", "In its magnetic order, a distortion strains the crystal by up to 0.3%, which is averaged out in the structure that is given."]}, "run_times": {"this_property": ["r²SCAN single point (16 atoms, 256 k-points, spin-polarised): 29 s on 8 vCPUs (Intel Xeon).", "NumPy and SciPy, dipolar sum over the spin density: 6 s on 8 vCPUs (Intel Xeon).", "r²SCAN single point with force-theorem magnetic anisotropy, continued from the converged state (16 atoms, 256 k-points, 2,048-point k-mesh for the non-self-consistent bands, spin-polarised): 4.9 min on 8 vCPUs (Intel Xeon).", "Together these used 44 vCPU-minutes."]}}